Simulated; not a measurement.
{"formula": "CaFeO2", "space_group": "P-42_1m", "property": "quasiparticle band gap", "method": {"name": "G₀W₀ from r²SCAN, without phonons or spin–orbit coupling, but for the values that name the coupling", "program": "VASP 6.6.1", "known_error": "In our tests on 16 magnetic insulators of 3d metals, G₀W₀ from r²SCAN missed the measured gap, mostly an optical one, by 0.35 eV on average and by 1.1 at worst, and was usually too narrow."}, "notes": ["The d orbitals of Fe are filled as in the ground state, but neither r²SCAN nor G₀W₀ has a U.", "Whether the gap is direct is judged in the zone of the magnetic cell, which is twice as large as the crystal's primitive cell and folds its bands.", "VASP gives the quasiparticle levels, in the ground state's magnetic order, and our own scripts extrapolate them in k-points and basis and interpolate them between k-points.", "The remaining notes are on the crystal's structure and ground state.", "r²SCAN+U can choose the wrong magnetic order, or give one to a crystal that really has none."], "caution": "The crystal's structure or ground state is in some doubt; see the notes after the results.", "values": {"band_gap_eV": 2.17, "gap_type": "indirect, but nearly direct", "least_direct_gap_eV": 2.28, "numerical_error_eV": 0.18, "band_gap_with_spin_orbit_eV": 2.16, "band_gap_in_r²SCAN_eV": 1.19, "quasiparticle_weight_at_valence_top": 0.65, "quasiparticle_weight_at_conduction_bottom": 0.72}, "structure": {"cell": {"a": 5.507, "c": 3.379}, "sites": [["Ca", "2c", 0, 0.5, 0.4164], ["Fe", "2a", 0, 0, 0], ["O", "4e", 0.222, 0.722, 0.8883]], "relaxed_in": "r²SCAN+U (U = 2.5 eV on Fe)", "starting_structure": "a calculated one from the Materials Project"}, "ground_state": {"method": "r²SCAN+U", "program": "our DFT code", "energy_above_hull_meV_per_atom": 35, "band_gap_eV": 2.28, "magnetic_order": "antiferromagnetic"}, "notes_on_the_results": {"notes": ["By their charge within the atoms' spheres, at the nearest k-points that were calculated, the states at the top are 78% Fe d, and those at the bottom 41% Fe d and 12% Ca d. In these runs r²SCAN's own gap is 1.19 eV. The electrons' permittivity ε∞, in the RPA on r²SCAN's orbitals, is 5.7 on the finest mesh, and 6.1 on the one before. The quasiparticles' weights Z are 0.65 at the top and 0.72 at the bottom.", "Convergence: meshes of 4 and 8 k-points, with the screening and the empty bands cut off at 100 eV, put the two edge states 2.08 eV apart. Extrapolating the mesh changes that by +0.02 eV, and extrapolating the basis by +0.08 eV. These steps are numerical, and only their sum is G₀W₀'s gap. The basis's effect was found by G₀W₀ from r²SCAN+U on a coarse mesh, in the chemical cell with parallel spins, with cutoffs of up to 400 eV, and carried to these states by a fit on their orbitals. The gap's numerical error is about ±0.18 eV, mostly from the basis.", "With spin–orbit coupling and the spins along c, the gap is 2.16 eV. The shifts are those of like states in self-consistent r²SCAN+U, at the edges' k-points and others near them in energy. That run has a U of 4 eV, starts from the collinear filling of the d orbitals, and tries no other.", "The remaining notes are on the crystal's structure and ground state.", "The lowest calculated mixture of competing phases rests on the fitted energy of Fe, with which that metal's compounds are usually off by 0.1 eV for each of its atoms, and seldom by over 0.3. Alloys and other metal-rich compounds of Fe are left out in r²SCAN+U, and one of them might lower the mixture."]}, "run_times": {"this_property": ["VASP, G₀W₀@r²SCAN quasiparticle energies with ground states in r²SCAN+U and r²SCAN, 2 runs (16 atoms, 544 bands, 100 eV screening cutoff, spin-polarised): 6.3 min (4 k-points) and 12 min (2×2×2 k-mesh) on 16 vCPUs (AMD EPYC).", "VASP, ground state for G₀W₀, unfinished (8 atoms, 2 k-points): 68 s on 16 vCPUs (AMD EPYC).", "VASP, G₀W₀@r²SCAN+U quasiparticle energies with their ground state, 2 runs (8 atoms, 2 k-points, spin-polarised): 75 s (272 bands, 100 eV screening cutoff) and 4.8 min (1,008 bands, 260 eV screening cutoff) on 16 vCPUs (AMD EPYC).", "VASP, G₀W₀@r²SCAN+U quasiparticle energies with their ground state (8 atoms, 2 k-points, 1,888 bands, 400 eV screening cutoff, spin-polarised): 13 min on 32 vCPUs (AMD EPYC).", "VASP, r²SCAN+U band energies with and without spin–orbit coupling, including their ground state (16 atoms, 2 k-points, spin-polarised): 11 min on 16 vCPUs (Intel Xeon).", "Together these used 16 vCPU-hours."]}}